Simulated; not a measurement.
{"formula": "FeCoAs4", "space_group": "P2/m", "property": "magnetic ground state among collinear orders", "method": {"name": "r²SCAN", "program": "dft", "known_error": "On metals of V to Ni other than oxides and halides in our tests, it told rightly whether a magnet has a net moment or is an antiferromagnet in 82 of 96, made strong magnets' net moments 14% too large on average, and gave moments to 13 of 22 that have no magnetic order. Its competing phases and elements may have used any of our builds. Put on one zero, their energies agreed within 0.13 meV per atom in nine of ten, but about one magnetic run in fifty ended in another state."}, "notes": ["The moments are spins alone, and a site's is that within a sphere whose radius is about 0.4 of its atom's shortest bond.", "The polarisation is averaged over about 0.1 eV, and is negative since it favours the spin of the negative moments.", "Moments that are too large can reverse the polarisation's sign, as they do in iron.", "r²SCAN puts the magnetic metals Cr, Fe and Co too low in energy beside many of their compounds, so one that has been made can seem unstable, most of all where that element is among its competing phases.", "In our tests r²SCAN made most magnetic metals' net moments too large, a few by over half. A weak moment can be several times too large, and even a large one may not be real."], "caution": "Some of these results are doubtful; see the notes after them.", "values": {"magnetic_order": "ferrimagnetic", "kind_of_order_is_decided_in_this_method": false, "net_moment_μB_per_formula_unit": 0.02, "magnetisation_T": 0.003, "site_moments_μB": {"Fe": -0.81, "Co": 0.73}, "spin_polarisation_at_fermi_level_percent": -17, "list_of_orders": [{"order": "the ground state's order (spins opposed in none of the Fe–Fe pairs at 2.98 Å, all of the Co–Fe pairs at 4.21 Å and none of the Co–Co pairs at 5.19 Å)", "energy_meV_per_magnetic_atom": -3.7}, {"order": "spins opposed in none of the Fe–Fe pairs at 2.98 Å, 3/4 of the Co–Fe pairs at 4.21 Å and half of the Co–Co pairs at 5.19 Å", "energy_meV_per_magnetic_atom": -2.9}, {"order": "spins opposed in none of the Fe–Fe pairs at 2.98 Å, half of the Co–Fe pairs at 4.21 Å and none of the Co–Co pairs at 5.19 Å", "energy_meV_per_magnetic_atom": -2.8}, {"order": "parallel spins (0.6 μB on Co)", "energy_meV_per_magnetic_atom": 0}, {"order": "spins opposed in all of the Fe–Fe pairs at 2.98 Å, half of the Co–Fe pairs at 4.21 Å and none of the Co–Co pairs at 5.19 Å", "energy_meV_per_magnetic_atom": 22}]}, "structure": {"cell": {"a": 5.185, "b": 2.983, "c": 5.94, "beta": 90.1}, "sites": [["Fe", "1a", 0, 0, 0], ["Co", "1h", 0.5, 0.5, 0.5], ["As", "2m", 0.1797, 0, 0.3618], ["As", "2n", 0.3167, 0.5, 0.867]], "relaxed_in": "r²SCAN", "starting_structure": "a calculated one from the Materials Project"}, "ground_state": {"method": "r²SCAN", "program": "dft", "energy_above_hull_meV_per_atom": 18}, "notes_on_the_results": {"notes": ["By their coarse meshes of k-points, the list's energies can be several meV off.", "The magnetic order is undecided, since the lowest states are too close to rank with confidence. One of them has a net moment of 1.0 μB per formula unit, and the values are for another. Spins are parallel out to 2.98 Å, and opposed in all of the Co–Fe pairs at 4.21 Å and in none of the Co–Co pairs at 5.18 Å.", "This is the lowest state found from 22 collinear starts. The list's distances and energies, per Fe or Co atom, are from rougher runs with fewer k-points, on the structure relaxed from parallel spins. With the two compared states relaxed and with the full k-points, this state lies 3.7 meV per Fe or Co atom below parallel spins. The list leaves out further states, from −2.7 up."]}}